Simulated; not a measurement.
{"formula": "Au2GaAlSe4", "space_group": "I-4", "property": "effective masses", "method": {"name": "r²SCAN+rVV10 without spin–orbit coupling or phonons, as the bare bands' conductivity masses, averaged over each edge's carriers at 300 K", "program": "The DFT code and BoltzTraP2 26.3.1"}, "notes": ["A carrier's mass is the harmonic mean over directions.", "The distance to the next band is the least at one k-point, among the states within 0.1 eV of the edge.", "A density-of-states mass gives the effective density of states at 300 K, and can lie under the conductivity mass where a band isn't parabolic.", "Spin–orbit coupling on its heavy atoms can change the masses markedly.", "The remaining notes are on the crystal's structure and ground state.", "The ground state's two gaps alone don't show whether spin–orbit coupling has inverted the bands."], "caution": "Some of these results are doubtful; see the notes after them.", "values": {"electron_mass_mₑ": 0.055, "electron_masses_by_direction_mₑ": {"in the ab plane": 0.069, "along c": 0.039}, "electron_density_of_states_mass_mₑ": 0.049, "effective_density_of_conduction_states_at_300_K_per_cm3": 2.7e+17, "conduction_bottom_at": "Γ", "distance_to_the_next_conduction_band_eV": 2.15, "hole_mass_mₑ": 0.4, "hole_masses_by_direction_mₑ": {"in the ab plane": 0.79, "along c": 0.2}, "hole_density_of_states_mass_mₑ": 0.58, "effective_density_of_valence_states_at_300_K_per_cm3": 1.1e+19, "valence_top_at": "Γ", "distance_to_the_next_valence_band_eV": 0.22}, "structure": {"cell": {"a": 5.882, "c": 11.111}, "sites": [["Au", "2a", 0, 0, 0], ["Au", "2c", 0, 0.5, 0.25], ["Ga", "2b", 0, 0, 0.5], ["Al", "2d", 0, 0.5, 0.75], ["Se", "8g", 0.223, 0.2511, 0.6258]], "relaxed_in": "r²SCAN+rVV10", "starting_structure": "a calculated one from the Open Quantum Materials Database"}, "ground_state": {"method": "r²SCAN+rVV10", "program": "dft", "energy_above_hull_meV_per_atom": 112, "magnetic_order": "none"}, "notes_on_the_results": {"notes": ["The gap of these bands, 0.16 eV, is well under HSE06's with spin–orbit coupling, 0.67, so a light band's mass is probably too light.", "The remaining notes are on the crystal's structure and ground state.", "In r²SCAN+rVV10, a gap as narrow as this crystal's is often half the real one, or less."], "on_the_method": {"known_error": "These bands' gap is far from HSE06's, which our tests don't cover, and a light band's mass can then be off by a factor of two or more."}}, "run_times": {"this_property": ["r²SCAN+rVV10 single point with band energies (8 atoms, 128 k-points, bands at 39 k-points): 11 s on 4 vCPUs (AMD EPYC).", "r²SCAN+rVV10 single point with band energies, 5 runs (8 atoms, 128 k-points): from 8 s (bands at 179 k-points) to 34 s (bands at 320 k-points) on 16 vCPUs, summing to 99 s.", "BoltzTraP2, band interpolation and Boltzmann transport (8 atoms, 4 bands, 715 irreducible k-points): 24 s on 4 vCPUs (AMD EPYC).", "Together these used 29 vCPU-minutes."]}}